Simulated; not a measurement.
{"formula": "Cd4Al6PoO12", "space_group": "I-43m", "property": "refractive index and optical absorption", "method": {"name": "r²SCAN by independent particles, moved to HSE06's gap, without excitons, local fields, phonons or spin–orbit coupling", "program": "dft", "known_error": "In our tests on 54 crystals with direct gaps over 1.2 eV, it missed the refractive index measured below the gap by 3% on average, while Abbe numbers were about a quarter too high, and absorption near the edge was often only half the measured."}, "notes": ["The onsets share the error of HSE06's gap. We have no test against measurement on compounds of Po or At, and in our tests on 56 of Tl, Pb or Bi, HSE06 without spin–orbit coupling missed the measured gap by 0.5 eV on average, and was usually too wide.", "The remaining notes are on the crystal's structure and ground state.", "Nearly all the compounds of Po from which the hull is built are copies of like elements' compounds, so a missing competing phase is likelier than usual.", "Without spin–orbit coupling, the gap in r²SCAN of a compound of Pb, Bi or Po can be far wider than the real one, as it is in PbTe and Bi₂Te₃.", "With spin–orbit coupling a gap in r²SCAN is usually too narrow, so it needn't be nearer the real one than the gap without."], "caution": "Some of these results are doubtful; see the notes after them.", "structure": {"cell": {"a": 9.012}, "sites": [["Cd", "8c", 0.184, 0.184, 0.184], ["Al", "12d", 0.25, 0.5, 0], ["Po", "2a", 0, 0, 0], ["O", "24g", 0.1444, 0.1444, 0.423]], "relaxed_in": "r²SCAN", "starting_structure": "a guess, made by putting other elements into another crystal's structure, with its cell estimated from like compounds, by learned potentials and a fit to DFT's volumes"}, "values": {"refractive_index_at_long_wavelengths": 1.85, "electronic_permittivity": 3.42, "refractive_index_at_589_nm": 1.91, "abbe_number": 16, "onset_of_direct_absorption_at_1_per_μm_eV": 3.35, "onset_above_band_gap_eV": 0.03, "onset_of_direct_absorption_at_10_per_μm_eV": 3.97, "direct_absorption_at_589_nm_per_μm": 0, "efficiency_of_an_ideal_solar_cell_0.5_μm_thick_by_direct_absorption_percent": 1.9}, "ground_state": {"method": "r²SCAN", "program": "dft", "energy_above_hull_meV_per_atom": 0, "magnetic_order": "none"}, "notes_on_the_results": {"notes": ["Every transition is moved up by 0.66 eV, which makes the least direct gap 3.34 eV, as in HSE06. The band gap in HSE06 is 3.32 eV, and without phonons nothing is absorbed between the two.", "The transition across r²SCAN's least direct gap, at Γ, is allowed: its Kane energy 2|p|²/m is 4.70 eV, as a mean over polarisations. That is summed over the 3 transitions within about 0.03 eV of the lowest.", "Up to 10 eV, the mean ε₂, smoothed by 0.1 eV, has peaks of 3.0 at 4.8 eV, 5.3 at 5.9 eV, 3.8 at 7.8 eV and 2.0 at 8.8 eV.", "Spin–orbit coupling, which is left out, narrows the least direct gap by 0.47 eV, and may move the onsets by as much. A solar cell's efficiency could be far from this one."]}, "run_times": {"this_property": ["HSE06 single point with band energies (23 atoms, 3×3×3 k-mesh, bands at 4 k-points): 68 s on 16 vCPUs (Intel Xeon).", "r²SCAN single point with independent-particle optics, 2 runs (23 atoms, 4×4×4 k-mesh): 24 s (1 k-point for the optics, 38 empty bands) and 5.0 min (76 empty bands, k·p interpolation between the k-points) on 4 vCPUs (Intel Xeon).", "Together these used 40 vCPU-minutes."]}}